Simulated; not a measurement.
{"material": "amorphous SiO₂/largely crystalline HfO₂ with an oxide layer of 75% P and 25% Ti", "family": "dipole layers between amorphous silica and largely crystalline hafnia", "design": {"dopant": "P", "codopant": "Ti", "share": 25}, "added_cations_1e14_per_cm2": {"P": 5.44, "Ti": 1.81}, "method": "Learned potentials made this structure. NEP89 quenched the two films, and PET-MAD relaxed them, and then, with every mass set to 25 u, melted the middle of the stack at 5000 K, held it at 3200 K for 4.5 ps, cooled it to 1400 K in 9 ps and then to 100 K, and relaxed it. r²SCAN at 500 eV (PAW, Γ point, dipole correction) then relaxed it for up to 12 steps, towards 0.12 eV/Å. Atoms tagged 0 stayed where the potentials put them, and those tagged 2 moved as one body. The undoped stacks' and crystalline oxides' values were calculated beforehand in the DFT code, with the same PAW files. A threshold shift is the vacuum step of a blank, which is the same stack with a layer of HfO₂, less this stack's. Each film's order is measured by the strongest Bragg peak of its outermost 12 cations, which is 1 in a perfect crystal. With only that many atoms, even a glass has a sizeable peak by chance. They are mostly atoms that are held during the melt, so either film can be less ordered nearer the layer. A cell counts only if a chain of bonds to oxygen joins the silica to the hafnia. By our own rule, a bond is within 1.25 times the sum of two covalent radii, or 3.1 Å for Ag, Cd, Hg, Tl, Pb, Bi and Po. This test wasn't applied to the blank's cells, or to those of the check against measurements. In trials with P alone, no chain of bonds joined the silica to the hafnia in 3 of 16 cells. The shift of such a cell is that of two separate faces with the oxide between them, and not of a bonded gate stack.", "check_against_measurements": "This method missed its check: for six elements, differences between mean shifts were 0.32 V off, where 0.25 was allowed and predicting no change gives 0.44. That supports a large change's direction, and not its size. The other quantities are unchecked. No measured shift was compared for P. Measured with Ti alone, in other stacks: about +0.25 V for 1 nm of its oxide (Maeng et al., Applied Physics Letters 96, 082905, 2010).", "limits": "There is no silicon channel, gate metal or fixed charge, and the layer was put at the interface by hand. The potentials have no explicit long-range electrostatics. PET-MAD's energies favour large dipoles more than r²SCAN's do, so it probably exaggerates differences between layers. The slab's free faces can set its gap. The melt's height is fixed by an assumed volume for each oxide, which the added thickness mostly repeats.", "zero_of_the_shifts": "The blank only adds HfO₂ to HfO₂, which should shift nothing, yet its vacuum step lies 0.26 ± 0.05 V from that of the stack with no layer, for an unknown cause. So the zero of these shifts is unsure by about that much, and those from the blank were mostly more negative than the measured ones.", "threshold_shift_of_all_cells_V": {"mean": -0.419, "standard_error": 0.09, "cells": 112, "mean_from_the_stack_with_no_layer": -0.178}, "r2SCAN": {"vacuum_step_hafnia_less_silica_eV": -1.835, "slab_gap_eV": 2.739, "highest_filled_state_shares": {"O": 0.95, "Si": 0.02, "Hf": 0.0, "P": 0.04, "Ti": 0.0}, "lowest_empty_state_shares": {"O": 0.24, "Si": 0.0, "Hf": 0.09, "P": 0.0, "Ti": 0.67}, "threshold_shift_V": 0.217, "largest_force_left_eV_per_angstrom": 0.048, "dopants": {"P": {"effective_coordination_number": 3.9, "oxygen_bond_angstrom": 1.535, "share_of_its_oxygens_on_Si": 0.26, "share_of_its_oxygens_on_Hf": 0.65}, "Ti": {"effective_coordination_number": 4.81, "oxygen_bond_angstrom": 1.9, "share_of_its_oxygens_on_Si": 0.2, "share_of_its_oxygens_on_Hf": 0.9}}, "strongest_Bragg_peak_of_the_outermost": {"Hf": 1.0, "Si": 0.61}, "fewest_bonds_to_cut_to_part_the_films": 6, "Si_O_Si_bridges": 43, "oxygens_on_one_Si": 11, "O_O_bonds": 0}, "structure_from_the_learned_potentials": {"cell_angstrom": [10.5, 10.5, 30.0], "elements": "O O O O O O Si Si O Si Si O Si Si O O O Si O O O O O Si O Si O O O O O O Si O O Si Si Si O Si O O O O Si O O O Si O O Si Si Si O Si O O O Si O Si O O O Si O O O Si O O O Hf O Hf O O Hf O O O O O Hf Hf O O O O O O Hf O Hf O O O O Hf O O O O O O Hf Hf Hf Hf O O Hf O O O Hf Hf O O O Hf O O O Hf Hf Hf O Hf O O O Hf Hf O O Hf O O O O O Hf P P O P O O O O P O P Ti O O Ti O O P O O O O O O O O O", "tags": "010010110101110000001111100001100101110110010101000011100010001111111111211221122212122212112112111122211112121122222122212122222121121112112111111111111111111111111111111", "positions_angstrom": [[6.141, 8.973, 7.391], [3.005, 4.402, 13.275], [9.391, 1.949, 9.151], [10.166, 5.298, 6.345], [0.886, 7.662, 9.891], [6.963, 2.756, 8.503], [8.389, 3.221, 9.301], [8.714, 0.037, 12.714], [1.742, 6.793, 5.573], [4.424, 8.57, 10.549], [8.683, 5.002, 6.951], [8.859, 0.062, 11.138], [8.205, 4.984, 11.703], [8.493, 2.045, 16.313], [5.403, 3.307, 6.546], [3.148, 7.397, 7.75], [1.824, 9.548, 8.074], [3.17, 6.574, 6.345], [3.683, 3.306, 8.523], [4.172, 9.455, 9.14], [5.158, 9.352, 11.761], [5.139, 9.965, 14.737], [7.458, 6.118, 14.89], [3.593, 3.411, 10.15], [5.332, 7.299, 10.138], [0.199, 6.823, 6.095], [8.494, 9.266, 6.667], [4.538, 7.1, 5.617], [6.724, 8.22, 5.096], [0.449, 3.628, 13.03], [8.349, 4.116, 13.094], [7.877, 6.436, 6.73], [0.592, 8.653, 8.661], [2.191, 3.263, 10.96], [10.077, 9.801, 9.144], [9.027, 0.404, 9.603], [1.607, 7.244, 11.264], [5.705, 9.993, 13.176], [7.638, 0.006, 8.905], [9.732, 7.532, 12.987], [6.913, 1.98, 11.309], [3.407, 5.007, 6.597], [8.854, 4.558, 8.524], [1.539, 5.643, 11.488], [5.357, 8.448, 6.034], [8.919, 6.457, 12.02], [4.016, 9.436, 6.376], [9.191, 2.898, 15.133], [8.147, 7.855, 5.885], [7.968, 3.675, 6.266], [6.979, 1.038, 6.558], [7.304, 10.127, 7.379], [9.489, 3.006, 13.535], [5.484, 5.712, 10.027], [4.502, 2.18, 10.702], [4.506, 4.257, 7.512], [0.11, 7.644, 7.497], [5.345, 5.358, 8.426], [9.22, 9.05, 13.19], [3.329, 9.028, 7.824], [9.567, 7.525, 5.117], [6.842, 2.643, 6.893], [8.816, 3.827, 10.751], [9.46, 1.42, 13.143], [3.062, 7.944, 11.201], [4.575, 4.42, 13.647], [4.229, 4.846, 10.62], [9.792, 6.771, 14.463], [6.801, 5.322, 10.907], [1.744, 4.217, 12.224], [0.754, 7.778, 12.522], [9.049, 0.526, 16.422], [10.208, 3.708, 24.903], [4.666, 6.379, 17.501], [5.294, 7.715, 18.805], [10.207, 10.399, 23.377], [4.957, 9.28, 23.09], [6.63, 5.428, 21.101], [4.869, 6.897, 20.815], [4.956, 6.558, 22.891], [4.958, 4.029, 23.081], [6.705, 3.709, 24.9], [4.554, 0.943, 17.198], [8.457, 9.284, 23.084], [3.106, 0.446, 18.889], [6.707, 5.147, 23.371], [10.209, 6.515, 24.842], [10.205, 1.265, 24.854], [7.015, 2.844, 20.574], [1.456, 9.279, 23.086], [1.994, 10.205, 20.442], [3.378, 2.085, 20.627], [1.456, 7.806, 24.474], [0.262, 8.318, 20.883], [3.127, 3.882, 19.722], [8.458, 4.034, 23.088], [8.399, 8.119, 19.184], [10.093, 5.772, 21.179], [6.42, 8.112, 13.659], [6.696, 9.34, 19.524], [4.965, 1.308, 22.893], [8.457, 6.561, 22.888], [3.204, 8.955, 24.904], [6.794, 0.224, 21.249], [4.69, 5.35, 19.433], [1.335, 4.742, 19.443], [5.351, 1.66, 20.802], [1.457, 2.56, 24.479], [8.34, 6.69, 20.688], [4.956, 7.808, 24.477], [0.815, 3.739, 16.912], [6.77, 9.584, 17.391], [10.209, 5.145, 23.371], [3.208, 6.512, 24.846], [1.461, 6.556, 22.888], [10.205, 8.956, 24.901], [3.207, 10.393, 23.376], [9.153, 9.393, 17.562], [6.706, 6.515, 24.845], [6.707, 8.957, 24.903], [8.458, 1.313, 22.893], [9.918, 4.187, 18.504], [1.459, 4.027, 23.084], [2.236, 2.262, 18.318], [3.208, 3.706, 24.901], [3.208, 5.145, 23.371], [8.456, 7.811, 24.473], [4.958, 2.561, 24.475], [3.21, 1.264, 24.846], [8.621, 1.496, 20.636], [1.453, 1.306, 22.896], [6.614, 7.99, 21.05], [8.223, 5.19, 19.224], [6.707, 10.399, 23.378], [5.078, 3.017, 16.799], [3.122, 5.18, 21.289], [8.623, 2.922, 17.646], [8.457, 2.561, 24.48], [4.881, 0.028, 19.675], [8.184, 0.258, 19.131], [6.711, 1.266, 24.853], [6.78, 1.862, 16.128], [5.15, 2.899, 19.005], [1.487, 6.54, 20.707], [1.817, 8.057, 17.544], [0.537, 9.713, 20.338], [0.541, 8.425, 16.804], [6.128, 6.885, 14.444], [5.385, 7.076, 15.768], [4.923, 4.032, 15.149], [10.138, 0.139, 21.221], [6.052, 4.728, 17.506], [8.817, 6.604, 15.669], [7.225, 0.037, 13.301], [2.207, 3.202, 17.026], [6.5, 4.369, 19.424], [3.295, 4.288, 17.543], [5.023, 1.053, 12.841], [5.868, 0.122, 16.259], [5.305, 5.916, 13.524], [9.829, 2.853, 19.957], [5.559, 2.111, 11.858], [2.641, 9.363, 17.824], [8.475, 7.971, 16.229], [1.439, 7.336, 18.832], [9.288, 5.607, 16.665], [0.152, 9.948, 18.886], [2.935, 2.538, 15.91], [5.411, 3.464, 12.65], [3.157, 7.737, 20.913], [2.844, 7.111, 16.869]]}, "structure_after_r2SCAN": {"cell_angstrom": [10.5, 10.5, 30.0], "elements": "O O O O O O Si Si O Si Si O Si Si O O O Si O O O O O Si O Si O O O O O O Si O O Si Si Si O Si O O O O Si O O O Si O O Si Si Si O Si O O O Si O Si O O O Si O O O Si O O O Hf O Hf O O Hf O O O O O Hf Hf O O O O O O Hf O Hf O O O O Hf O O O O O O Hf Hf Hf Hf O O Hf O O O Hf Hf O O O Hf O O O Hf Hf Hf O Hf O O O Hf Hf O O Hf O O O O O Hf P P O P O O O O P O P Ti O O Ti O O P O O O O O O O O O", "tags": "010010110101110000001111100001100101110110010101000011100010001111111111211221122212122212112112111122211112121122222122212122222121121112112111111111111111111111111111111", "positions_angstrom": [[6.141, 8.973, 7.391], [2.824, 4.426, 13.187], [9.391, 1.949, 9.151], [10.166, 5.298, 6.345], [0.828, 7.683, 9.908], [6.963, 2.756, 8.503], [8.385, 3.22, 9.29], [8.582, 0.102, 12.697], [1.742, 6.793, 5.573], [4.338, 8.593, 10.557], [8.683, 5.002, 6.951], [8.802, 0.126, 11.131], [8.127, 5.044, 11.644], [8.066, 2.275, 16.217], [5.403, 3.307, 6.546], [3.148, 7.397, 7.75], [1.824, 9.548, 8.074], [3.17, 6.574, 6.345], [3.683, 3.306, 8.523], [4.172, 9.455, 9.14], [5.022, 9.466, 11.72], [4.894, 10.047, 14.686], [7.127, 6.248, 14.818], [3.507, 3.446, 10.134], [5.252, 7.319, 10.174], [0.199, 6.823, 6.095], [8.494, 9.266, 6.667], [4.538, 7.1, 5.617], [6.724, 8.22, 5.096], [0.285, 3.661, 12.974], [8.204, 4.222, 13.05], [7.877, 6.436, 6.73], [0.592, 8.653, 8.661], [2.068, 3.292, 10.882], [10.077, 9.801, 9.144], [9.027, 0.405, 9.594], [1.52, 7.264, 11.286], [5.566, 10.038, 13.159], [7.638, 0.006, 8.905], [9.602, 7.592, 12.957], [6.827, 2.049, 11.37], [3.407, 5.007, 6.597], [8.854, 4.558, 8.524], [1.394, 5.663, 11.431], [5.357, 8.448, 6.034], [8.835, 6.522, 11.955], [4.016, 9.436, 6.376], [8.901, 3.034, 15.07], [8.147, 7.855, 5.885], [7.968, 3.675, 6.266], [6.979, 1.038, 6.558], [7.304, 10.127, 7.379], [9.306, 3.081, 13.49], [5.404, 5.738, 10.017], [4.412, 2.239, 10.735], [4.506, 4.257, 7.512], [0.11, 7.644, 7.497], [5.345, 5.358, 8.426], [9.114, 9.114, 13.145], [3.329, 9.028, 7.824], [9.567, 7.525, 5.117], [6.842, 2.643, 6.893], [8.759, 3.85, 10.745], [9.307, 1.484, 13.16], [2.98, 7.958, 11.23], [4.379, 4.531, 13.553], [4.132, 4.888, 10.601], [9.498, 6.88, 14.46], [6.724, 5.348, 10.874], [1.575, 4.228, 12.143], [0.658, 7.766, 12.563], [8.565, 0.741, 16.339], [9.66, 4.101, 24.792], [4.189, 6.656, 17.384], [4.799, 8.011, 18.673], [9.658, 10.792, 23.267], [4.409, 9.673, 22.98], [6.083, 5.776, 21.003], [4.331, 7.233, 20.689], [4.408, 6.951, 22.78], [4.409, 4.422, 22.97], [6.156, 4.102, 24.79], [4.115, 1.201, 17.06], [7.908, 9.677, 22.974], [2.614, 0.765, 18.745], [6.158, 5.54, 23.26], [9.661, 6.908, 24.732], [9.656, 1.658, 24.744], [6.489, 3.178, 20.476], [0.908, 9.672, 22.975], [1.476, 10.586, 20.315], [2.863, 2.432, 20.53], [0.908, 8.199, 24.364], [-0.226, 8.676, 20.772], [2.603, 4.216, 19.61], [7.909, 4.426, 22.978], [7.898, 8.421, 19.091], [9.565, 6.13, 21.08], [6.161, 8.238, 13.589], [6.19, 9.669, 19.434], [4.416, 1.7, 22.783], [7.908, 6.954, 22.778], [2.655, 9.348, 24.794], [6.258, 0.574, 21.152], [4.161, 5.669, 19.32], [0.814, 5.068, 19.333], [4.819, 1.99, 20.69], [0.908, 2.952, 24.369], [7.807, 7.012, 20.583], [4.408, 8.201, 24.367], [0.366, 4.06, 16.787], [6.336, 9.822, 17.31], [9.661, 5.538, 23.261], [2.659, 6.905, 24.736], [0.913, 6.949, 22.778], [9.657, 9.349, 24.791], [2.658, 10.786, 23.266], [8.666, 9.62, 17.456], [6.158, 6.908, 24.735], [6.159, 9.35, 24.793], [7.91, 1.706, 22.783], [9.423, 4.492, 18.383], [0.91, 4.419, 22.974], [1.781, 2.594, 18.185], [2.66, 4.099, 24.791], [2.659, 5.538, 23.261], [7.908, 8.204, 24.362], [4.41, 2.954, 24.365], [2.661, 1.657, 24.735], [8.095, 1.833, 20.53], [0.904, 1.699, 22.786], [6.083, 8.33, 20.947], [7.716, 5.484, 19.153], [6.159, 10.792, 23.268], [4.628, 3.261, 16.734], [2.595, 5.543, 21.174], [8.188, 3.18, 17.531], [7.909, 2.954, 24.369], [4.364, 0.345, 19.564], [7.665, 0.572, 19.05], [6.163, 1.659, 24.743], [6.358, 2.12, 16.036], [4.63, 3.199, 18.912], [0.959, 6.891, 20.585], [1.33, 8.364, 17.417], [0.029, 10.07, 20.222], [0.068, 8.728, 16.654], [5.807, 7.009, 14.351], [4.986, 7.207, 15.622], [4.638, 4.266, 15.096], [9.621, 0.49, 21.104], [5.592, 5.003, 17.456], [8.444, 6.806, 15.599], [7.095, 0.066, 13.296], [1.758, 3.542, 16.897], [5.992, 4.693, 19.336], [2.831, 4.632, 17.424], [4.922, 1.136, 12.869], [5.474, 0.372, 16.165], [5.051, 6.05, 13.376], [9.314, 3.179, 19.869], [5.464, 2.185, 11.889], [2.132, 9.677, 17.718], [8.045, 8.181, 16.09], [0.911, 7.637, 18.689], [8.87, 5.868, 16.674], [-0.367, 10.262, 18.768], [2.512, 2.87, 15.801], [5.298, 3.542, 12.676], [2.629, 8.088, 20.762], [2.386, 7.44, 16.756]]}, "notes_on_the_results": {"note": "This is one small cell. Its step scatters from cell to cell by 0.6 to 1.2 V, depending on the layer, so only the mean of many is a prediction. A state's shares are as the DFT code divides it among the atoms, and another division would give other shares. In 32 of the 112 cells in the mean, cutting 3 bonds or fewer would part the two films. The other 80 have a mean shift of −0.44 ± 0.11 V."}, "run_times": ["melt and quench of 2 cells with the learned potential PET-MAD, 64 runs (171 atoms): 2,286 to 6,537 s each on 4 vCPUs (AMD EPYC, Intel Xeon).", "r²SCAN relaxation, 127 runs (171 atoms): 95 to 1,172 s each on 16 vCPUs (AMD EPYC, Intel Xeon).", "HSE06 single point, 3 runs (171 atoms): 509 to 821 s each on 16 vCPUs (AMD EPYC, Intel Xeon)."]}